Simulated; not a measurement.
{"formula": "Nb3Mn2Ru", "space_group": "P4/mmm", "property": "Bader charges", "method": {"name": "r²SCAN, with Bader's analysis of the density", "program": "our DFT code", "known_error": "In our tests on over 100 crystals, our DFT code's and VASP's mean charges of an element differed by 0.01 e in the median, and by about 0.3 e at most, in perchlorates, where our DFT code's match a calculation with all the electrons."}, "notes": ["Sites are numbered by element in the order of the structure's list, and are given only where an element's atoms differ by 0.05 e or more.", "A Bader charge is not an oxidation state: in a salt it's usually smaller, and in an alloy it also counts how the atoms share the space.", "Our own script averages the atoms' charges, and gives any maximum of the density on a bond between two like atoms of a non-metal or metalloid to those atoms.", "Electrons between the atoms, as in an electride, count as an atom's unless the density has a maximum there."], "values": {"mean_charges_e": {"Nb": 0.87, "Mn": -0.69, "Ru": -1.21}, "charges_of_unlike_sites_e": {"Nb1": 0.74, "Nb2": 0.93}, "mean_basin_volumes_Å3": {"Nb": 13.9, "Mn": 14.2, "Ru": 18.3}}, "structure": {"cell": {"a": 3.084, "c": 9.292}, "sites": [["Nb", "1a", 0, 0, 0], ["Nb", "2g", 0, 0, 0.3233], ["Mn", "2h", 0.5, 0.5, 0.1657], ["Ru", "1d", 0.5, 0.5, 0.5]], "relaxed_in": "r²SCAN", "starting_structure": "a calculated one from the Alexandria database"}, "ground_state": {"method": "r²SCAN", "program": "our DFT code", "energy_above_hull_meV_per_atom": 85, "magnetic_order": "none"}, "run_times": {"this_property": ["Our DFT code, r²SCAN single point with Bader charges (6 atoms, 972 k-points): 21 s on 4 vCPUs (AMD EPYC)."]}}